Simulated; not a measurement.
{"formula": "SnO", "space_group": "P4/nmm", "property": "a dopant's or impurity's charge states, levels and formation energy", "of": {"defect": "P on O's site"}, "series": ["Guests on O's site in SnO (P4/nmm)", "P on O's site in different crystals"], "results": {"r²SCAN+rVV10": {"method": {"name": "r²SCAN+rVV10 supercell at one k-point, searched from several starting structures in PBEsol, corrected for its size, and set against HSE06's band edges, with the energies of the states that are stable or nearly so from a larger supercell of 100 atoms at four k-points", "program": "VASP 6.6.1 for the supercells and the alignment of the band edges, and our DFT code for the host's permittivities, gap in HSE06 and competing phases, with our own scripts for the search, the relaxations and the size correction", "known_error": "As it's run here, 23 levels of single acceptors were 0.20 eV from measured ones on average, or 48% of their mean depth, and mostly too deep. It gave no value for 1 more, which may be the harder ones. For impurities of all sorts it missed our pass mark in Ge, since it lacked over a fifth of the levels and it often mistook the change from one guest to another: 29 levels were 24% of the gap off on average, and mostly too high. The tests of the method as it's run here weren't blind: the calculation, and our rules for which values count, were refined after results on those cases had been seen, though nothing was fitted to them. With earlier builds and no larger supercell, a blind test missed our pass mark on 15 acceptors, whose depths were 0.20 eV from measured ones on average (75% of the mean depth), and mostly too large. Formation energies were checked only for 8 interstitial 3d metals in Si, and were 0.43 eV (16%) from measured ones on average, and mostly too low.", "formation_energies": "They are VASP's, all lowered by 0.07 eV, which is our DFT code's difference from it on single points at a charge of −1, each with its own elements. That is because VASP's PAW files here are lighter."}, "values": {"host_band_gap_in_HSE06_eV": 0.27, "stable_charges": [0, -1], "transition_levels": [{"charges": "0/-1", "rests_on": "a hydrogen-like model with r²SCAN's band mass", "above_valence_band_eV": 0.11, "below_conduction_band_eV": 0.16, "kind": "shallow acceptor"}], "formation_energy_with_fermi_level_at_valence_band_top_eV": {"0": 3.58, "-1": 3.69}, "formation_energy_with_fermi_level_in_mid_gap_eV": 3.55, "growth_for_these_energies": {"favours_the_defect": "most", "chemical_potentials_from_elements_at_0_K_eV": {"P": -1.46, "O": -2.93}, "in_equilibrium_with": ["the phases into which the crystal would decompose, in its place", "elemental Sn", "solid Sn₄O(PO₄)₂ from the Materials Project", "solid SnO₂ from the Materials Project"]}}, "bader_charges": {"method": "Bader's partition of r²SCAN+rVV10's density in our DFT code, on VASP's structures and spins, in units of e. They are usually much smaller than formal charges.", "by_the_cell's_charge": {"−1": {"guest": -1.01, "atom_that_it_replaces": -1.33, "nearest_neighbours": [{"element": "Sn", "count": 4, "mean_charge": 1.08, "in_the_perfect_crystal": 1.33}, {"element": "O", "count": 4, "mean_charge": -1.33, "in_the_perfect_crystal": -1.33}]}}}, "second_code": {"method": "Our DFT code repeated the stable states in r²SCAN+rVV10 as single points on VASP's structures and spins, with its own PAW files and its own energies of the elements. It then searched each for a lower electronic state, with the spin free and the atoms held. The structures, the band edges, any change in a larger supercell and any hydrogen-like estimate are taken from the first calculation, so those aren't checked.", "formation_energy_from_the_elements_in_mid_gap": {"VASP_eV": 5.1, "dft_eV": 5.03, "difference_as_percent": -1.5}, "search_by_charge": {"−1": "It found no state more than 0.05 eV lower."}}}, "HSE06": {"method": {"name": "HSE06 supercell at one k-point, with the atoms relaxed from where r²SCAN+rVV10 left them after a search in PBEsol, and corrected for its size, with r²SCAN+rVV10's changes of energy in a larger supercell of 100 atoms at four k-points", "program": "Our DFT code, after the semilocal runs in VASP 6.6.1, with our own scripts for the search, the relaxations and the size correction", "known_error": "As it's run here, 22 levels of single acceptors were 0.12 eV from measured ones on average, or 29% of their mean depth. It gave no value for 2 more, which may be the harder ones. For impurities of all sorts it missed our pass mark in Ge, since it lacked over a fifth of the levels and it often mistook the change from one guest to another: 30 levels were 24% of the gap off on average, and mostly too high. The tests of the method as it's run here weren't blind: the calculation, and our rules for which values count, were refined after results on those cases had been seen, though nothing was fitted to them."}, "values": {"host_band_gap_eV": 0.33, "stable_charges": [0, -1], "transition_levels": [{"charges": "0/-1", "rests_on": "a hydrogen-like model with r²SCAN's band mass", "above_valence_band_eV": 0.11, "below_conduction_band_eV": 0.22, "kind": "shallow acceptor"}]}}, "DD-RSH-CAM": {"method": {"name": "DD-RSH-CAM supercell at one k-point, with the atoms relaxed from where r²SCAN+rVV10 left them after a search in PBEsol, and corrected for its size, with r²SCAN+rVV10's changes of energy in a larger supercell of 100 atoms at four k-points", "program": "Our DFT code, after the semilocal runs in VASP 6.6.1, with our own scripts for the search, the relaxations and the size correction", "known_error": "As it's run here, 20 levels of single acceptors were 0.53 eV from measured ones on average, or 122% of their mean depth, and mostly too deep. We count that as a miss. It gave no value for 4 more, which may be the harder ones. For impurities of all sorts it missed our pass mark in Ge, since it lacked over a fifth of the levels and it often mistook the change from one guest to another: 30 levels were 23% of the gap off on average, and mostly too high. The tests of the method as it's run here weren't blind: the calculation, and our rules for which values count, were refined after results on those cases had been seen, though nothing was fitted to them."}, "values": {"host_band_gap_eV": 0.56, "stable_charges": [0, -1], "transition_levels": [{"charges": "0/-1", "rests_on": "a hydrogen-like model with r²SCAN's band mass", "above_valence_band_eV": 0.11, "below_conduction_band_eV": 0.45, "kind": "shallow acceptor"}]}}}, "agreement": "The functionals r²SCAN+rVV10, HSE06 and DD-RSH-CAM agree that this defect can turn negative (an acceptor level), and that it is stable at a charge of 0 and −1. A level counts here however deep it is, and needn't dope the crystal. The one level that can be compared is (0/−1): r²SCAN+rVV10, HSE06 and DD-RSH-CAM make it shallow by the same hydrogen-like model, and differ by 21% of the gap. These results aren't independent: the hybrids start from r²SCAN+rVV10's structures and spins, or from each other's, and try no other charge, and r²SCAN+rVV10 takes HSE06's band edges.", "formation_energy_from_the_elements_in_mid_gap": {"about": "The guest comes from its element at 0 K, and any atom that it replaces returns to its own, so no compound limits their chemical potentials. The Fermi level is in the middle of HSE06's gap, and each method has its own lowest charge there. The elements have r²SCAN's structures and magnetic orders in each method, but for weak moments and moves worth under 0.05 eV, and any change that r²SCAN found in a larger supercell is added in each. Unless it's noted otherwise, the r²SCAN and rev-vdW-DF2 values are VASP's, shifted by our DFT code's difference from it on single points in r²SCAN. The HSE06 value comes from the same code and supercells as its levels, with no dispersion forces. The rev-vdW-DF2 value comes from single points in VASP on r²SCAN's structures and spins, at each charge within 0.5 eV of the lowest in r²SCAN. HSE06's and rev-vdW-DF2's formation energies haven't been checked against measurements.", "r²SCAN+rVV10": {"program": "VASP, shifted towards our DFT code", "charge": -1, "energy_eV": 5.03}, "HSE06": {"program": "our DFT code", "charge": -1, "energy_eV": 4.56, "by_charge_with_fermi_level_at_valence_band_top_eV": {"−1": 4.72}}, "rev-vdW-DF2": {"program": "VASP, shifted towards our DFT code", "charge": -1, "energy_eV": 4.97}, "agreement": {"on_the_sign": "they agree", "spread_eV": 0.47, "spread_as_percent_of_the_mean_size": 10}}, "explaining_quantities": {"about": "These are for the first supercell, and the charges that came out stable, except those whose energy is only an estimate. Each functional relaxes from the last one's structure, and stops once it's predicted to gain under 8 meV more (16 in r²SCAN, after its first step), so distances may be a few hundredths of an Å off its own minimum, or still the last one's. One k-point can split bonds that should be equal, by as much as 6% for a soft centre in a narrow gap, and so a splitting of that size doesn't show a real distortion. A guest's move off its site may be false too. Orbitals are Kohn–Sham ones at the supercell's one k-point, which misses the band edges, and count from that functional's own valence-band top with no correction for the cell's charge, so they aren't transition levels. The nearest atoms needn't all be bonded.", "host_band_edges_on_r²SCAN+rVV10's_structure_with_the_mean_potentials_aligned": {"r²SCAN+rVV10": {"valence_band_top_eV": 0.0, "conduction_band_bottom_eV": 0.03}, "HSE06": {"valence_band_top_eV": -0.16, "conduction_band_bottom_eV": 0.11}}, "host_static_permittivity_in_r²SCAN_principal_values": [12.6, 22.2, 22.2], "r²SCAN+rVV10": {"moments_and_shares": "within VASP's atomic spheres", "nearest_atoms_of_the_replaced_atom_Å": {"Sn": [2.22, 2.22, 2.22, 2.22], "O": [2.68, 2.68, 2.68, 2.68]}, "by_charge": {"-1": {"nearest_atoms_Å": {"Sn": [2.49, 2.49, 2.52, 2.52], "O": [2.9, 2.92, 2.96, 2.96]}, "guest_off_its_site_Å": 0.44, "largest_move_of_a_host_atom_Å": 0.5, "the_cell's_moment_μB": 0, "highest_filled_orbital": {"eV": -0.14, "percent_on_the_guest": 4}, "lowest_empty_orbital": {"eV": 0.98, "percent_on_the_guest": 0}}}}, "HSE06": {"moments_and_shares": "Hirshfeld's and Voronoi's, in our DFT code", "nearest_atoms_of_the_replaced_atom_Å": {"Sn": [2.21, 2.21, 2.21, 2.21], "O": [2.68, 2.68, 2.68, 2.68]}, "by_charge": {"-1": {"nearest_atoms_Å": {"Sn": [2.49, 2.5, 2.5, 2.52], "O": [2.94, 2.97, 3.02, 3.02]}, "guest_off_its_site_Å": 0.13, "largest_move_of_a_host_atom_Å": 0.51, "the_cell's_moment_μB": 0, "highest_filled_orbital": {"eV": -0.18, "percent_on_the_guest": 6}, "lowest_empty_orbital": {"eV": 1.31, "percent_on_the_guest": 2}}}}, "DD-RSH-CAM": {"moments_and_shares": "Hirshfeld's and Voronoi's, in our DFT code", "nearest_atoms_of_the_replaced_atom_Å": {"Sn": [2.2, 2.2, 2.2, 2.2], "O": [2.68, 2.68, 2.68, 2.68]}, "by_charge": {"-1": {"nearest_atoms_Å": {"Sn": [2.51, 2.52, 2.52, 2.53], "O": [2.97, 3.01, 3.05, 3.07]}, "guest_off_its_site_Å": 0.12, "largest_move_of_a_host_atom_Å": 0.56, "the_cell's_moment_μB": 0, "highest_filled_orbital": {"eV": -0.15, "percent_on_the_guest": 6}, "lowest_empty_orbital": {"eV": 1.53, "percent_on_the_guest": 2}}}}}, "structure": {"host": {"relaxed_in": "r²SCAN+rVV10", "relaxed_by": "our DFT code", "origin_choice": 2, "cell": {"a": 3.795, "c": 4.767}, "sites": [["Sn", "2c", 0.25, 0.25, 0.2403], ["O", "2a", 0.75, 0.25, 0]], "starting_structure": "a measured one from the Crystallography Open Database"}, "defect_in_r²SCAN+rVV10": {"supercell_vectors_Å": [[7.589, -3.795, 4.767], [3.795, 7.589, -4.767], [-3.795, 7.589, 4.767]], "the_16_nearest_atoms_from_the_guest_by_charge_Å": {"-1": [["Sn", 2.38, 0.04, 0.73], ["Sn", -2.35, 0.01, 0.82], ["Sn", -0.06, 1.95, -1.6], ["Sn", -0.05, -1.94, -1.61], ["O", -2.14, 1.92, -0.38], ["O", 2.15, -1.92, -0.44], ["O", -2.13, -1.99, -0.5], ["O", 2.12, 1.99, -0.56], ["Sn", -0.02, -1.84, 3.17], ["Sn", -0.07, 1.88, 3.17], ["O", 0.0, -3.69, -0.37], ["O", -0.04, 3.7, -0.36], ["O", -3.94, -0.01, -0.64], ["O", 3.95, -0.01, -0.77], ["Sn", 1.93, -3.73, 0.72], ["Sn", 1.94, 3.76, 0.68]]}}}, "notes": {"on all the methods": ["Charges from +1 to −1 were calculated, in a supercell of 48 atoms whose images lie 9.7 Å apart. There, at one mean-value k-point, away from Γ, VASP relaxed 24 defect structures with PBEsol, and then, with r²SCAN+rVV10, the best at each charge that the defect held. A relaxation stops, often at its first step in the second functional, once it is predicted to gain under 4 meV more in the first or 8 meV in the second (16 after its first step), and that gain is counted. One that runs out of steps may have up to 50 meV left. The size correction (after Kumagai and Oba) uses a static permittivity of 13 to 22 by axis. That permittivity may not be converged. Of the structures in PBEsol, 16 began from random distortions, at charges of 0 and −1, and eight of these came to no usable end. Where PBEsol left other forms near the best there, the lowest few were relaxed in r²SCAN+rVV10 too. That stage found no clearly lower state that is counted. Since the first supercell's size can decide between close structures, one more of them, at a charge of −1, was relaxed in r²SCAN+rVV10 in a larger one too. No clearly lower state came of that.", "Only the nearest neighbours are listed, so longer bonds may be left out.", "Every value leaves out spin–orbit coupling.", "The host was relaxed with its symmetry kept. On a coarser k-mesh that both codes took, VASP's gap with the supercell's PAW files differs from our DFT code's in HSE06 by +0.017 eV (+6.2%), and in DD-RSH-CAM by +0.030 eV (+8.4%).", "DD-RSH-CAM's share of exact exchange comes from the electronic permittivity in r²SCAN, and wasn't made self-consistent. Fitted to the screening in the random-phase approximation on r²SCAN's bands, its inverse range is 1.30 Å⁻¹.", "The search can still miss a lower structure. In 91 settled defects of a random sample, twelve further random starting structures at each charge that they held lowered the least energy at some Fermi level by over 0.1 eV in 11, in r²SCAN's first supercell. The median of those falls was 0.4 eV (17% of the gap), and the largest 1.9 eV. Counting unstable charges too, 27 of 424 states fell by over 0.1 eV. This record's values include no such further random structures.", "To scale any error here, 0.1 eV is 37% of this crystal's gap in HSE06. The tests and other runs of ours that the methods' notes cite mostly used earlier builds of the programs."], "on r²SCAN+rVV10": ["Aligned by the mean electrostatic potential, HSE06's valence-band top lies 0.16 eV below r²SCAN+rVV10's, and its conduction-band bottom 0.08 eV above r²SCAN+rVV10's, whose gap is 0.03 eV with the supercell's settings. Since its bands meet or nearly do, r²SCAN+rVV10's edges needn't be the same states as HSE06's, so whatever rests on them is rough. Unless it is said below, a deep level stays put while those edges move, so its depth changes by that edge's shift.", "With r²SCAN+rVV10, VASP also relaxed the states that are stable or nearly so in a larger supercell, of 100 atoms whose images lie 12.3 Å apart, and corrected them likewise. That changed their energies by +0.03 eV at 0 and −0.06 eV at −1. In that cell they and the perfect crystal were last relaxed with four k-points in place of one, which by itself changed their energies by up to 0.02 eV, except that a state with a trapped or a widely spread carrier kept one, and takes that change from a state without it. The results include those changes, while the structures are the first cell's. Any other charge takes the change of the nearest one that was repeated. Counting from the valence-band top, the first cell alone gave (0/−1) shallow, about 0.11 eV from the valence-band top by a hydrogen-like model.", "The level (0/−1) is shallow: no deeper state of its hole was found by a search that began in PBEsol, and a hydrogen-like model with a calculated band mass of 2.6 free-electron masses binds it by roughly 0.11 eV.", "At a charge of −1, it has 4 Sn at 2.49 to 2.52 Å and 4 O at 2.90 to 2.96 Å, where O had 4 Sn at 2.22 Å and 4 O at 2.68 Å, and lies 0.4 Å off the site.", "These energies put the crystal 40 meV per atom above its competing phases of other formulas, so it is taken as level with them, which narrows the chemical potentials' range or fixes them.", "O₂ is taken as no richer than at 1000 K and 1 bar, and all else is at 0 K.", "The supercell's shape and volume were held, and the strain around this P reaches its images, so the formation energies may be too high or too low.", "The chemical potentials rest on energies at 0 K in r²SCAN+rVV10, by our DFT code, of the elements, the host and any competing phases, each relaxed within its symmetry and searched for lower magnetic states in small cells. Those phases were picked from lists of known and predicted crystals by earlier calculations and learned potentials' estimates, so one may have been missed. Unmeasured cells that seem to be only the host with a little of the guest weren't counted."], "on HSE06": ["Our DFT code then relaxed the perfect cell and two of the defect's structures in HSE06, on the same lattice but without dispersion forces. The perfect cell's atoms moved by up to 0.02 Å, which gained 0.05 eV, and the defect's structures were given the same moves beforehand. The valence-band top and the gap of 0.33 eV are HSE06's by our DFT code for the crystal's own cell, whose atoms were relaxed likewise, but on a k-mesh and with its symmetry kept. That widened the gap by 0.06 eV.", "At each structure's end our DFT code searched for a lower electronic state, with the net spin free. The atoms were held in that search, so it can miss a state that is lower only once they have moved. For the states that count it found none more than 0.03 eV lower.", "With r²SCAN+rVV10, VASP also relaxed the states that are stable or nearly so in a larger supercell, of 100 atoms whose images lie 12.3 Å apart, and corrected them likewise. That changed their energies by +0.03 eV at 0 and −0.06 eV at −1. In that cell they and the perfect crystal were last relaxed with four k-points in place of one, which by itself changed their energies by up to 0.02 eV, except that a state with a trapped or a widely spread carrier kept one, and takes that change from a state without it. HSE06 wasn't run in that cell, and its energies at those charges are given the same changes. Any other charge takes the change of the nearest one that was repeated.", "As the Fermi level rises through the gap, the defect's charge goes from 0 to −1. (0/−1) is shallow: no deeper state of its hole was found, and a hydrogen-like model with a calculated band mass of 2.6 free-electron masses binds it by roughly 0.11 eV. No positive state was found to be stable in the gap.", "Counting from the valence-band top, the study from r²SCAN+rVV10's energies, in HSE06's gap of 0.27 eV on r²SCAN's structure, has (0/−1) shallow, about 0.11 eV from the valence-band top by a hydrogen-like model.", "At a charge of −1, it has 4 Sn at 2.49 to 2.52 Å and 4 O at 2.94 to 3.02 Å, where O had 4 Sn at 2.21 Å and 4 O at 2.68 Å.", "The defect's own relaxation in HSE06 gained 0.02 eV at 0 and 0.17 eV at −1.", "A shallow level's depth isn't the hybrid's own, since the model takes the mass and permittivity that the study in r²SCAN used."], "on DD-RSH-CAM": ["Our DFT code then relaxed the perfect cell and two of the defect's structures in DD-RSH-CAM, on the same lattice but without dispersion forces. The perfect cell's atoms moved by up to 0.03 Å, which gained 0.26 eV, and the defect's structures were given the same moves beforehand. The valence-band top and the gap of 0.56 eV are DD-RSH-CAM's by our DFT code for the crystal's own cell, whose atoms were relaxed likewise, but on a k-mesh and with its symmetry kept. That widened the gap by 0.20 eV. DD-RSH-CAM's share of exact exchange falls from 100% at short range to 13% at long range, which is the inverse of the crystal's electronic permittivity, and is half way between at 0.4 Å.", "At each structure's end our DFT code searched for a lower electronic state, with the net spin free. The atoms were held in that search, so it can miss a state that is lower only once they have moved. For the states that count it found none more than 0.03 eV lower.", "With r²SCAN+rVV10, VASP also relaxed the states that are stable or nearly so in a larger supercell, of 100 atoms whose images lie 12.3 Å apart, and corrected them likewise. That changed their energies by +0.03 eV at 0 and −0.06 eV at −1. In that cell they and the perfect crystal were last relaxed with four k-points in place of one, which by itself changed their energies by up to 0.02 eV, except that a state with a trapped or a widely spread carrier kept one, and takes that change from a state without it. DD-RSH-CAM wasn't run in that cell, and its energies at those charges are given the same changes. Any other charge takes the change of the nearest one that was repeated.", "As the Fermi level rises through the gap, the defect's charge goes from 0 to −1. (0/−1) is shallow: no deeper state of its hole was found, and a hydrogen-like model with a calculated band mass of 2.6 free-electron masses binds it by roughly 0.11 eV. No positive state was found to be stable in the gap.", "Counting from the valence-band top, the study from r²SCAN+rVV10's energies, in HSE06's gap of 0.3 eV, has (0/−1) shallow, about 0.11 eV from the valence-band top by a hydrogen-like model.", "At a charge of −1, it has 4 Sn at 2.52 Å and 3 O at 2.97 to 3.05 Å, where O had 4 Sn at 2.20 Å and 4 O at 2.68 Å (of which 1 O is now 3.07 Å away).", "The defect's own relaxation in DD-RSH-CAM gained 0.04 eV at 0 and 0.29 eV at −1.", "A shallow level's depth isn't the hybrid's own, since the model takes the mass and permittivity that the study in r²SCAN used. In our tests on oxides of Zn, Cd or main-group metals, DD-RSH-CAM's gap was usually wider than the measured one, in nine of them by 0.7 eV on average. So this gap may be too wide, and levels may lie nearer one edge or both than is given."]}, "run_times": ["HSE06 single point, with a search for lower states, in our DFT code (48 atoms): 163 s on 8 vCPUs (AMD EPYC).", "HSE06 relaxation, with a search for lower states, in our DFT code, 4 runs (48 atoms): 127 to 554 s each on 8 vCPUs (AMD EPYC).", "HSE06 band edges of the host in our DFT code (4 atoms): 5 s on 16 vCPUs (AMD EPYC).", "HSE06 relaxation of the host's own cell in our DFT code (4 atoms): 30 s on 8 vCPUs (Intel Xeon).", "HSE06 band edges of the host in our DFT code (4 atoms): 15 s on 8 vCPUs (AMD EPYC).", "DD-RSH-CAM single point, with a search for lower states, in our DFT code (48 atoms): 249 s on 8 vCPUs (AMD EPYC).", "DD-RSH-CAM relaxation, with a search for lower states, in our DFT code, 4 runs (48 atoms): 233 to 1,298 s each on 8 vCPUs (AMD EPYC, Intel Xeon).", "DD-RSH-CAM band edges of the host in our DFT code (4 atoms): 12 s on 16 vCPUs (AMD EPYC).", "DD-RSH-CAM relaxation of the host's own cell in our DFT code (4 atoms): 20 s on 8 vCPUs (AMD EPYC).", "DD-RSH-CAM band edges of the host in our DFT code (4 atoms): 45 s on 8 vCPUs (Intel Xeon).", "HSE06 single point of a reference in our DFT code, 2 runs (2 to 4 atoms): 10 to 20 s each on 8 vCPUs (AMD EPYC).", "r²SCAN+rVV10 single point, with a search for lower states, in our DFT code, 2 runs (48 atoms): 29 to 50 s each on 8 vCPUs (AMD EPYC, Intel Xeon).", "r²SCAN+rVV10 single point of a reference in our DFT code, 2 runs (2 to 4 atoms): 3 to 19 s each on 8 vCPUs (AMD EPYC)."]}